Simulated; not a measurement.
{"fragment": "AlH(CH3)2Cl", "formula": "AlC2H7Cl", "face": "IrAl(110)", "about": "Part of a network of reactions for the thermal atomic layer deposition of IrAl on itself. The slab was cut from the crystal at rev-vdW-DF2's lattice (a = 3.006 Å), and is 6.5 Å thick, with its lowest 50% of atoms held and Al and Ir outermost. In rev-vdW-DF2 it had the lowest surface energy, by only 1 to 3%, of 8 endings of 5 low-index faces that aren't polar, each in its smallest cell, at chemical potentials midway between those of the film's equilibria with its two neighbouring solids. In rev-vdW-DF2's tests of this slab with Cl, CO and an adatom, a finer k-mesh than the energies' moved an energy of adsorption by up to 0.04 eV (2.2%), a wider cell (where the site was the same) by 0.02 eV (1.0%), and more held layers by 0.08 eV (4.1%), where the percentages are of those energies' mean size.", "method": "Plane-wave PAW DFT. rev-vdW-DF2 made the structures and vibrations, from starts that learned potentials proposed, and r²SCAN+rVV10, optB88-vdW and RPBE are single points on those structures. optB88-vdW is close kin to rev-vdW-DF2, so their agreement shows little, and RPBE has no dispersion, so it binds large fragments too weakly. A star marks what is adsorbed. Each fragment is alone in its cell on a clean face, where a film that grows is crowded and rough. Energies are electronic, with no zero-point energy unless they say so. The slab is Al32Ir32, with its lowest 32 atoms held, in a cell of 1.02 nm² by 25 Å, with a dipole correction. Its k-mesh is 2×2 shifted for structures and 3×3 for energies, which are extrapolated from a Gaussian smearing of 0.2 eV. Each energy had a search for lower electronic states. rev-vdW-DF2's also tested for a magnet, and the other methods have spin only where it found one. Free molecules and solids were relaxed in rev-vdW-DF2 too, in cells and meshes of their own, and each method has one cutoff for them and the slab. Atoms count as bonded within 1.22 times the sum of their covalent radii plus 0.1 Å, and hollows of different stacking aren't told apart. Wavenumbers are with the slab held still, so by the reduced mass the stretch of a bond to one of its atoms is too low, by up to about half where that atom is much the lighter.", "search": "The learned potential PET-MAD relaxed 112 starts, which were made by docking it at random sites. It then tried 64 changes to the lowest. Another learned potential relaxed 144 more starts. DFT relaxed 5 of the proposed structures.", "known_errors": ["Against 9 binding energies of H, O and small molecules on Ru, Rh and Ir, derived from measurements, the mean absolute error was 0.33 eV (29% of the mean size) in rev-vdW-DF2, 0.49 (43%) in r²SCAN+rVV10, 0.33 (29%) in optB88-vdW and 0.29 (25%) in RPBE. In rev-vdW-DF2, all of them were too strong. RPBE's error is mostly that of NH₃ and two alkanes, which it binds too weakly or not at all. In rev-vdW-DF2, 7 differences between them of over 0.2 eV (0.61 on average) were 25% off, and 100% had the right sign. So rev-vdW-DF2 missed our pass mark (0.2 eV and 25%, with differences under 50% off and 85% right in sign). Trends between faces are barely tested. No measured case had a halogen, a precursor or a large ligand, or was on Mo or a compound.", "In all 26 whole reactions that were checked against tabulated enthalpies (of metal halides, carbonyls and RuO₄), all four methods put the way from the gaseous precursor to the film too far uphill, by a mean 1.6 to 1.9 eV a molecule (47% to 57% of the mean size). Their spread doesn't show this error, and how it's shared among the steps is unknown.", "A random 75 early fragments were searched again, about three times as hard and from another seed. In rev-vdW-DF2 that found a state over 0.1 eV lower (3% of a mean formation energy) in 6 of them, by at most 0.8 eV. The larger ones among them had had about 50 to 65 starts on PET-MAD, where later ones have 112."], "first_starts_that_became_something_else_on_PET-MAD": {"Al(CH3)2Cl* + H*": 60, "Al(CH3)2* + Cl* + H*": 11, "AlH(CH3)2* + Cl*": 7, "AlH(CH3)Cl* + CH3*": 4, "others": 3}, "formation_energy_eV": {"reaction": "Al(solid) + 2 CH4(g) + HCl(g) → AlH(CH3)2Cl* + H2(g)", "rev-vdW-DF2": -2.32, "r²SCAN+rVV10": -2.68, "optB88-vdW": -2.42, "RPBE": -1.04, "range": "1.64 eV, 78% of their mean size (0.36 eV without RPBE)", "signs": "agree"}, "in_rev-vdW-DF2": {"bonded": "Al to 2 Al and 2 Ir; C to 1 Ir; Cl to 1 Al; H to 1 Ir", "bonds_to_the_slab_Å": {"Al1–Ir(s)": [2.56, 2.59], "Al1–Al(s)": [2.91, 3.03], "C6–Ir(s)": [2.24], "Cl10–Al(s)": [2.53], "H11–Ir(s)": [1.63]}, "own_bonds_Å": {"Al1–C2": 1.96, "Al1–C6": 2.36, "Al1–Cl10": 2.28}, "bader_charge_e": 0.15, "bader_charges_e": {"Al1": 2.22, "C2": -0.71, "C6": -0.36, "Cl10": -0.84}, "work_function_eV": {"clean": 5.22, "with_it": 5.01}, "d_band_centre_of_the_bonded_atoms_when_clean_eV": -1.69, "largest_move_of_a_slab_atom_Å": 0.26, "wavenumbers_cm-1": "68 84 92 129 139 144 168 191 220 245 270 309 352 398 634 655 668 679 725 780 1187 1229 1390 1398 1400 1440 1986 2877 2916 2924 2994 2995 3012", "poses_and_their_eV_above_it_on_the_structures_mesh": [["Al to 2 Al and 2 Ir; C to 1 Ir; Cl to 1 Al; H to 1 Ir", 0.0], ["Al to 1 Ir; Cl to 1 Al; H to 1 Ir", 0.61], ["Al to 1 Al and 1 Ir; C to 1 Al and 1 Ir; Cl to 1 Ir; H to 1 Al", 1.25]], "structure_Å": "Al1 0.00 0.00 2.00; C2 -1.20 0.39 3.50; H3 -0.65 0.69 4.41; H4 -1.79 -0.51 3.74; H5 -1.91 1.19 3.25; C6 1.19 2.03 2.13; H7 1.57 1.30 2.87; H8 2.00 2.77 2.09; H9 0.31 2.54 2.56; Cl10 1.74 -1.32 2.64; H11 -0.81 -1.82 1.40; Al(s) -1.75 1.34 -0.08; Al(s) 1.86 -1.19 0.11; Ir(s) -0.89 -1.17 -0.10; Ir(s) 0.94 1.36 0.01"}, "notes_on_the_results": {"doubts": ["It is 1.25 eV higher in rev-vdW-DF2 in the lowest pose found with no bond past the usual limit."]}, "run_times": ["a search for a fragment's poses with the learned potential PET-MAD (75 atoms): 469 s on 16 vCPUs (Intel Xeon).", "relaxations with a learned potential, and not DFT (75 atoms): 26 s on one shared H100.", "rev-vdW-DF2 relaxation of a slab, 6 runs (64 to 75 atoms): 18 to 570 s each on 16 vCPUs (AMD EPYC, Intel Xeon).", "rev-vdW-DF2 single point on a slab, with a search for lower electronic states, 3 runs (64 to 75 atoms): 13 to 237 s each on 16 vCPUs (AMD EPYC).", "r²SCAN+rVV10 single point on a slab, with a search for lower electronic states, 2 runs (64 to 75 atoms): 79 to 726 s each on 16 vCPUs (AMD EPYC, Intel Xeon).", "optB88-vdW single point on a slab, with a search for lower electronic states, 2 runs (64 to 75 atoms): 30 to 105 s each on 16 vCPUs (AMD EPYC, Intel Xeon).", "RPBE single point on a slab, with a search for lower electronic states, 2 runs (64 to 75 atoms): 19 to 36 s each on 16 vCPUs (AMD EPYC, Intel Xeon).", "rev-vdW-DF2 force constants of an adsorbate by finite differences in the DFT code, 2 runs (75 atoms): 418 to 584 s each on 16 vCPUs (Intel Xeon)."]}